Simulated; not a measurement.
{"formula": "Rb2SrUSe4", "space_group": "P2/m", "property": "relaxed structure and formation energy", "method": {"name": "r²SCAN+rVV10", "program": "dft", "known_error": "On compounds of Pa to Cm in our tests, with or without rVV10, it missed over 50 measured formation enthalpies by 0.07 to 0.08 eV per atom and 147 volumes by 2.2% on average. Its competing phases and elements may have used any of our builds. Put on one zero, their energies agreed within 0.13 meV per atom in nine of ten, but about one magnetic run in fifty ended in another state."}, "notes": ["A learned potential took the relaxation's first steps, and DFT finished it. No distortion of lower symmetry was looked for, except any that an order of spins or orbitals brings, so the crystal may be unstable against one.", "The values with spin–orbit coupling rest on a further run, with no atom moved and the spins started along c. All the others leave it out. With Pa to Cm we haven't tested the coupling's effect on the formation energy against measurement, and it can differ much between functionals and between programs.", "The hull is built from a list of measured and predicted phases of these elements, in the same method. Most of those were relaxed by a learned potential and then loosely by DFT, which in a few left the potential's cell as it was.", "In our tests the cohesive energies of Th to Cm missed by up to 1 eV per atom.", "A label such as Rb1 counts that element's sites, in the structure's order.", "The formation energy is relative to bcc Rb, fcc Sr (ferromagnetic in r²SCAN+rVV10, unlike the real metal; the moments lower that metal by about 8 meV per Sr atom), α-U and trigonal Se.", "Our list of phases has no other structure of this formula, so none was compared.", "A partly filled 5f shell has several states in r²SCAN, and a calculation can end in one that is up to 0.1 eV per atom above the lowest, with another gap and another ranking of the magnetic orders.", "The moments on uranium are the spins alone, without the orbital moment, which opposes the spin and is usually as large or larger. The real moments on uranium, and their order, may be quite different, or they may vanish.", "Uranium has no stable isotope, so this crystal is radioactive.", "r²SCAN+rVV10 can choose the wrong magnetic order, or give one to a crystal that really has none."], "caution": "Some of these results are doubtful; see the notes after them.", "values": {"formation_energy_eV_per_atom": -1.784, "energy_above_hull_meV_per_atom": 0, "cohesive_energy_eV_per_atom": 4.34, "band_gap_eV": 0.54, "gap_is_direct": false, "least_direct_gap_eV": 0.78, "density_g_per_cm3": 5.17, "volume_Å3_per_atom": 32.64, "magnetic_order": "ferromagnetic", "kind_of_order_is_decided_in_this_method": false, "net_moment_μB_per_formula_unit": 2.0, "formation_energy_with_spin_orbit_eV_per_atom": -1.784, "band_gap_with_spin_orbit_eV": 0.49, "dimensions_of_bonding": 3, "is_polar": false, "nearest_neighbours_Å": {"U–Se": 2.81, "Sr–Se": 3.08, "Rb–Se": 3.35}, "neighbours": {"Rb1": "6 Se (4 at 3.52 and 2 at 3.59 Å) [RbSe₆ octahedron, angles 77 to 103°]", "Rb2": "6 Se (2 at 3.35 and 4 at 3.38 Å) [RbSe₆ octahedron, angles 75 to 105°]", "Sr": "6 Se (4 at 3.08 and 2 at 3.09 Å) [SrSe₆ octahedron, angles 81 to 99°]", "U": "6 Se (2 at 2.81 and 4 at 2.92 Å) [USe₆ octahedron, angles 83 to 97°]", "Se1": "1 U at 2.81 Å, 2 Sr at 3.08 Å and 3 Rb (2 at 3.38 and 1 at 3.59 Å)", "Se2": "2 U at 2.92 Å, 1 Sr at 3.09 Å and 3 Rb (1 at 3.35 and 2 at 3.52 Å)"}, "lowest_mixture_of_other_formulas": [{"formula": "Rb2USe3", "space_group": "C2/m", "share_of_atoms": 0.75, "formation_energy_eV_per_atom": -1.571, "structure_is_by_analogy": true}, {"formula": "SrSe", "space_group": "Fm-3m", "share_of_atoms": 0.25, "formation_energy_eV_per_atom": -2.388, "structure_is_from": "the Materials Project"}], "energy_above_that_mixture_meV_per_atom": -8}, "structure": {"cell": {"a": 7.584, "b": 4.382, "c": 8.243, "beta": 107.61}, "sites": [["Rb", "1a", 0, 0, 0], ["Rb", "1e", 0.5, 0.5, 0], ["Sr", "1f", 0, 0.5, 0.5], ["U", "1g", 0.5, 0, 0.5], ["Se", "2m", 0.2611, 0, 0.7023], ["Se", "2n", 0.2851, 0.5, 0.3007]], "relaxed_in": "r²SCAN+rVV10", "before_relaxation": {"source": "a calculated one from the Alexandria database", "space_group": "P2/m", "cell": {"a": 7.678, "b": 4.397, "c": 8.356, "beta": 107.45}, "sites": [["Rb", "1a", 0, 0, 0], ["Rb", "1e", 0.5, 0.5, 0], ["Sr", "1f", 0, 0.5, 0.5], ["U", "1g", 0.5, 0, 0.5], ["Se", "2m", 0.2613, 0, 0.7002], ["Se", "2n", 0.2891, 0.5, 0.3048]]}}, "notes_on_the_results": {"notes": ["Another state ties with parallel spins, which are shown by convention.", "Through its 6 Se, Sr shares edges with 2 Sr and 4 U. Through its 6 Se, U shares edges with 4 Sr and 2 U. That count leaves out Rb.", "The magnetic order is undecided, since the lowest states are too close to rank with confidence.", "The band gap is indirect, from Γ to the zone-boundary point k = (0, 0.5, 0.5). Both edges of the gap belong to the majority spin. The least direct gap within one spin lies at the zone-boundary point k = (0.5, 0, −0.5). r²SCAN puts the filled 5f levels of uranium too high and the empty ones too low, so the real gap may be much wider than r²SCAN's. Here k is in the reciprocal axes of the conventional cell."]}, "run_times": {"relaxation_and_ground_state": ["The learned potential PET-OMat, first guess at the structure, which DFT may not use (8 atoms): 11 s on 4 vCPUs (AMD EPYC).", "r²SCAN+rVV10 single point, 6 runs (8 atoms): from 27 s (36 k-points, spin-polarised) to 95 s (80 k-points, spin-polarised, light settings) on 4 vCPUs (Intel Xeon), summing to 6.8 min.", "r²SCAN+rVV10 single point, 19 runs (spin-polarised): from 8 s (16 atoms, 36 k-points, light settings) to 51 s (16 atoms, 80 k-points) on 16 vCPUs, summing to 6.8 min.", "r²SCAN+rVV10 relaxation (8 atoms, 144 k-points, spin-polarised, 5 steps): 1.8 min on 16 vCPUs (AMD EPYC).", "r²SCAN+rVV10 single point with band energies, 2 runs (8 atoms, 160 k-points, spin-polarised): 15 s (bands at 158 k-points) and 33 s (bands at 71 k-points) on 16 vCPUs.", "r²SCAN+rVV10 single point with band energies (8 atoms, 50 k-points, bands at 14 k-points, spin-polarised): 60 s on 4 vCPUs (Intel Xeon).", "r²SCAN+rVV10+SOC single point with band energies (8 atoms, 50 k-points, bands at 14 k-points): 17 s on 16 vCPUs (AMD EPYC).", "Together these used 3.1 vCPU-hours."]}}